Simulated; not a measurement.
{"formula": "Pt5GaP", "space_group": "P4/mmm", "property": "phonon-limited electrical resistivity", "method": {"name": "An attempt at harmonic phonons and their coupling to the electrons by linear response in r²SCAN, without spin–orbit coupling", "program": "dft", "known_error": "In our tests, several metals that have been made had an imaginary phonon in PBEsol, and of the 48 that didn't, three had one in r²SCAN."}, "structure": {"cell": {"a": 3.913, "c": 6.888}, "sites": [["Pt", "1a", 0, 0, 0], ["Pt", "4i", 0, 0.5, 0.2903], ["Ga", "1c", 0.5, 0.5, 0], ["P", "1b", 0, 0, 0.5]], "relaxed_in": "r²SCAN", "starting_structure": "a calculated one from the Materials Project"}, "values": {"resistivity_300K_microohm_cm": null}, "ground_state": {"method": "r²SCAN", "program": "dft", "energy_above_hull_meV_per_atom": 0, "magnetic_order": "none"}, "notes_on_the_results": {"notes": ["No value is given. In r²SCAN it has an imaginary harmonic phonon, of 3.3i meV at q = (0.33, 0.33, 0.5) in the reciprocal axes of the cell that is given. The crystal may distort, or be held by its atoms' own motion, or the functional may be wrong. A mode this small can also come from too few k-points. In that phonon, Pt has 96% of the atoms' mean square displacement. That displacement is 68% in the plane of a and b and 32% along c. Of the mean square motion between Pt and its nearest neighbours (Ga, Pt and P), 15% is along the bonds and the rest across them. Spin–orbit coupling is left out, which may matter with Pt."]}, "run_times": {"this_property": ["r²SCAN single point, 2 runs (7 atoms): 5 s (96 k-points) and 11 s (810 k-points) on 4 vCPUs (AMD EPYC).", "r²SCAN relaxation (7 atoms, 384 k-points, 3 steps): 10 s on 4 vCPUs (AMD EPYC).", "r²SCAN DFPT electron–phonon coupling with its ground state, Boltzmann resistivity and Eliashberg equations, stopped early after an imaginary phonon (7 atoms, 486 k-points, 18-point q-mesh): 2.0 min on 60 vCPUs (Intel Xeon).", "Together these used 2.0 vCPU-hours."]}}